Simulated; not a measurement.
{"series": "Capture at the levels of H_i–H_i in Hf₀.₅Zr₀.₅O₂ in hafnia's polar orthorhombic form, with Hf and Zr in alternate (001) planes", "what_changes": "the charge", "about": "These values are gathered from the members' own records, and the series may have further members that aren't given here. A pair of members is compared in the methods that have both. The methods disagree on it if two put it in opposite orders, each by more than any stated margin, and it's otherwise too close to tell if one is within that margin. Signs are counted likewise. A percentage is null where the mean size is within the margin. Agreement between methods doesn't show that they're right.", "quantities": [{"quantity": "the level above the valence band, in eV", "methods_and_checks": ["DFT, in supercells of 120 to 224 sites, with the screened hybrid HSE06, r²SCAN with 1/ε∞ of exact exchange (DD-r²SCAN), the middle-range hybrid HISS and plain r²SCAN. Each has its own band edges and its own curves, along the line between the two charges' minima. A small v is a vacancy. HSE06's levels passed their lab check, missing 55 measured ones, mostly in Si, Ge and GaN, by 0.13 eV on average (10% of the gap), while HISS's and r²SCAN's failed it. HSE06's differences within a host missed by 0.14 eV, nearly their own mean size, its only three in oxides were about 0.4 eV too shallow, and no gate oxide or silicon nitride was checked."], "members": [{"member": "(+2/+1)", "note": "+1 is never the stable charge. Its own record has further notes. The carrier lies on a few of the host's atoms, with much of it far from the defect. So this is probably the host's own polaron, held at most by the defect's charge and strain.", "HSE06": 5.11, "DD-r²SCAN": 5.53, "HISS": 5.87, "r²SCAN": 4.26}, {"member": "(0/-1)", "note": "-1 is never the stable charge. Its own record has further notes.", "HSE06": 5.17, "DD-r²SCAN": 5.57, "HISS": 5.95, "r²SCAN": 4.25}], "agreement": {"margin": 0.03, "all methods": {"on_each_member's_sign": {"disagree": 0}, "on_each_pair's_order": {"agree": 0, "disagree": 0}}, "DD-r²SCAN against HSE06": {"on_each_member's_sign": {"disagree": 0}, "on_each_pair's_order": {"disagree": 0}, "mean_difference": 0.41, "mean_absolute_difference_as_percent_of_the_mean_size": 8.0, "mean_absolute_difference_in_changes_between_members_as_percent_of_their_mean_size": 33.3}, "HISS against HSE06": {"on_each_member's_sign": {"disagree": 0}, "on_each_pair's_order": {"disagree": 0}, "mean_difference": 0.77, "mean_absolute_difference_as_percent_of_the_mean_size": 15.0, "mean_absolute_difference_in_changes_between_members_as_percent_of_their_mean_size": 33.3}, "r²SCAN against HSE06": {"on_each_member's_sign": {"disagree": 0}, "on_each_pair's_order": {"agree": 0, "disagree": 0}, "mean_difference": -0.885, "mean_absolute_difference_as_percent_of_the_mean_size": 17.2, "mean_absolute_difference_in_changes_between_members_as_percent_of_their_mean_size": 116.7}}}, {"quantity": "the mean of the two charges' relaxation energies, in eV", "methods_and_checks": ["DFT, in supercells of 120 to 224 sites, with the screened hybrid HSE06, r²SCAN with 1/ε∞ of exact exchange (DD-r²SCAN), the middle-range hybrid HISS and plain r²SCAN. Each has its own band edges and its own curves, along the line between the two charges' minima. A small v is a vacancy. These missed their lab check: 20 in HSE06, mostly in GaN, were too large by 0.17 eV on average (53% of their mean), as an offset and not a factor, though changes within a host were good to 28%."], "members": [{"member": "(+2/+1)", "note": "+1 is never the stable charge. Its own record has further notes. The carrier lies on a few of the host's atoms, with much of it far from the defect. So this is probably the host's own polaron, held at most by the defect's charge and strain. HSE06's, DD-r²SCAN's, HISS's and r²SCAN's rest on an extended curve.", "HSE06": 0.92, "DD-r²SCAN": 0.91, "HISS": 0.96}, {"member": "(0/-1)", "note": "-1 is never the stable charge. Its own record has further notes. HSE06's, DD-r²SCAN's and HISS's rest on an extended curve.", "HISS": 1.11}]}, {"quantity": "the classical barrier to capturing an electron, in eV, where the level is in the gap and the curves give one under 2.5", "methods_and_checks": ["DFT, in supercells of 120 to 224 sites, with the screened hybrid HSE06, r²SCAN with 1/ε∞ of exact exchange (DD-r²SCAN), the middle-range hybrid HISS and plain r²SCAN. Each has its own band edges and its own curves, along the line between the two charges' minima. A small v is a vacancy. These missed their lab check: half of 16 in HSE06 were 0.12 to 2.3 eV where the measured activation energy is under 0.09, so a high one doesn't show that the real capture is slow."], "members": [{"member": "(+2/+1)", "note": "+1 is never the stable charge. Its own record has further notes. The carrier lies on a few of the host's atoms, with much of it far from the defect. So this is probably the host's own polaron, held at most by the defect's charge and strain. HSE06's, DD-r²SCAN's, HISS's and r²SCAN's rest on an extended curve.", "HSE06": 0.03, "DD-r²SCAN": 0.0, "HISS": 0.01}, {"member": "(0/-1)", "note": "-1 is never the stable charge. Its own record has further notes. HSE06's, DD-r²SCAN's and HISS's rest on an extended curve.", "DD-r²SCAN": 0.03}]}]}